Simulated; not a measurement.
{"formula": "Cu2InAlSe4", "space_group": "I-42m", "property": "piezoelectric response", "method": {"name": "r²SCAN, from the Berry phases and stresses of strained cells, the Born charges and the vibrations at Γ, at 0 K", "program": "our DFT code", "known_error": "In our tests of r²SCAN on three crystals like wurtzite, d₃₃ was 2 to 20% from the measured one, and a soft crystal's coefficients, or those whose electrons' and atoms' parts largely cancel, can be much further off."}, "notes": ["The coefficients are the independent ones of one domain, in Voigt's notation, with x along a and y in the plane of a and b. e is for a held strain, and d for a free crystal. Both change sign in the inverted crystal.", "The remaining notes are on the crystal's structure and ground state.", "r²SCAN puts Cu's and Ag's filled d levels too high, so such a compound's gap is typically 0.6 to 1.1 eV too narrow, and can close."], "caution": "Some of these results are doubtful; see the notes after them.", "values": {"largest_longitudinal_e_C_per_m2": 0.12, "largest_longitudinal_d_pC_per_N": 1.6, "largest_shear_d_pC_per_N": 3.7, "size_of_hydrostatic_d_pC_per_N": 0.0, "largest_longitudinal_g_mV_m_per_N": 16.2, "largest_thickness_coupling_k2_percent": 0.1, "largest_shear_thickness_coupling_k2_percent": 0.5, "largest_clamped_film_e31f_C_per_m2": 0.13, "largest_harvesting_figure_GPa": 0.17, "e_C_per_m2": {"e14": -0.13, "e36": -0.04}, "d_pC_per_N": {"d14": -3.7, "d36": -1.1}, "elastic_constants_GPa": {"C11": 89.6, "C12": 58.4, "C13": 55.2, "C33": 88.0, "C44": 36.6, "C66": 39.5}}, "structure": {"cell": {"a": 5.694, "c": 11.354}, "sites": [["Cu", "4d", 0, 0.5, 0.25], ["In", "2a", 0, 0, 0], ["Al", "2b", 0, 0, 0.5], ["Se", "8i", 0.2341, 0.2341, 0.3673]], "relaxed_in": "r²SCAN", "starting_structure": "a calculated one from the Alexandria database"}, "ground_state": {"method": "r²SCAN", "program": "our DFT code", "energy_above_hull_meV_per_atom": 5, "magnetic_order": "none"}, "repeats": [{"of": "piezoelectricity", "report": ["Piezoelectricity: no result. In r²SCAN the least direct gap is only 0.43 eV, and under 1 eV VASP's response needs more k-points than we give it time for."]}], "notes_on_the_results": {"notes": ["The longitudinal e is largest in size along (x, y, z) = (0.58, 0.58, 0.58), at −0.12 C/m². Of that, +0.71 comes from the electrons with the atoms held, and −0.83 from the atoms' shifts.", "A plate's most nearly longitudinal thickness vibration has a coupling k² of up to 0.1%, with the plate's normal along (x, y, z) = (0.57, 0.57, 0.58). Along it, the static permittivity with the cell held is 11.3, and the stiffness against stretching is 117 GPa. A shear thickness vibration's k² is up to 0.5%, with the normal along the lattice's [110]. Its motion is along (x, y, z) = (0.00, 0.00, 1.00), with an e of 0.13 C/m² in size and a stiffness at zero field of 36.6 GPa. The static permittivity along that normal is 11.6.", "In a film that its substrate holds in the plane, the transverse coefficient e₃₁,f, which is the charge on its faces for a stretch in the plane, is up to 0.13 C/m² in size, with the film's normal along a. With that normal, e₃₁,f is −0.13 C/m² for a stretch along (x, y, z) = (0.00, 0.71, 0.71), against +0.13 for one across that. Of the −0.13, +0.64 comes from the electrons with the atoms held, and −0.77 from the atoms' shifts. The harvesting figure e₃₁,f²/ε is up to 0.17 GPa, with the normal along a, where the film's relative permittivity is 11.6.", "In size, the largest longitudinal d is 1.6 pC/N, along (x, y, z) = (0.58, 0.58, 0.58). The largest voltage coefficient g of a plate with electrodes on its faces, which is d over the free crystal's permittivity, both along its normal, is 16.2 mV m/N, along (x, y, z) = (0.57, 0.57, 0.59). The largest shear coefficient of any cut is 3.7 pC/N in size, with the field along a, and the shear in the plane normal to the field. The crystal isn't polar, so an equal pressure on all sides gives no polarisation.", "The electrons' and the atoms' parts largely cancel, so e and the figures that follow from it are rough."]}, "run_times": {"this_property": ["Our DFT code, r²SCAN DFPT Γ-point phonons, permittivity and Born charges with their ground state (8 atoms, 200 k-points, further k-points of its own for the field's response): 86 s on 16 vCPUs (AMD EPYC).", "Our DFT code, r²SCAN single point with Berry-phase polarisation, 3 runs (8 atoms, 8×8×8 k-mesh): 80 s to 2.0 min each on 4 vCPUs (AMD EPYC), summing to 5.2 min.", "Our DFT code, r²SCAN single point with Berry-phase polarisation, 2 runs (8 atoms, 8×8×8 k-mesh): 48 to 57 s each on 16 vCPUs (AMD EPYC).", "Together these used 72 vCPU-minutes."]}}